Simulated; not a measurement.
{"series": "Guests making the same hops into vacancies of amorphous W₄N, in which only the guest changes", "guest": "P", "host": "amorphous W₄N", "what": "One P atom on a site of W, hopping into a vacancy of that site's element beside it. A real glass needn't diffuse by vacancies, which can close up, above all when it's warm.", "method": "Plane-wave PAW DFT in our DFT code, in neutral cells at the host's own lattice, with a Gaussian smearing of 0.1 eV and no vibrational terms. r²SCAN relaxed the atoms to about 0.025 eV/Å, and ran climbing-image elastic bands to 0.06, at the one k-point (¼, ¼, ¼) and without the program's default test that a top has only one unstable direction. Its energies are single points with a search for lower electronic states, on a shifted 2×2×2 mesh, with a smooth cutoff centred on 510 eV, and are extrapolated to no smearing. PBEsol and RPBE have the same structures, scaled to the host's volume in that functional, with no relaxation or search of their own, so a very low barrier can come out negative. They start from r²SCAN's state, or for a foreign guest from V to Ni afresh, with a moment on it.", "search": "The learned potential PET-MAD-S 1.6 tried 24 random vacancies, each with up to three of its nearest like atoms. 24 stayed open at both ends of a hop with a barrier, and each took its easiest such hop. r²SCAN ran 12 of them for the host's own atom, and these are among those that it confirmed. So they aren't a fair sample of all its sites, and probably favour that atom over a guest. A guest starts from that atom's band. The potential also relaxed three bowed paths for it, and r²SCAN ran the lowest that went another way, if that was about as low. Other neighbours' hops, and the vacancy's way back round the guest, weren't tried.", "definitions": "The substitution energy is that of exchanging a host atom for the guest, with both elements as reservoirs. It and the binding count from any lower state to which the host relaxed once its atom was put back (host_settled_by_eV). A vacancy's formation energy is against its own element too. The binding is positive where the guest makes the vacancy cheaper to form. The barrier is the path's top over its start. The activation over the host's own atom is the guest's barrier, less that atom's on the same hop and less the binding. An element's reference is its crystal, relaxed in each functional: black P, which swells by over 30% in RPBE; body-centred cubic W. A rate is (kT/h) exp(−barrier/kT), with that prefactor assumed, for a guest that is already at the start. It ignores the hop back, and so is no rate of diffusion. Neighbours lie within 0.45 Å of the sum of the two covalent radii. Charges and volumes are Bader's, and are null where the program warned of unstable basins at or beside the guest, and for Be, whose charges proved erratic. Moments are Hirshfeld's, and in a host that is otherwise no magnet a small one on the cell alone may be an artefact. atoms_near lists those within 3.6 Å of the guest, by their x, y and z from it in Å. band is at the one k-point, and gives each image's distance of the guest from its start in Å, and its energy in eV. Of the other bands, an unfinished one was usually stopped as too high, so its top is no saddle, and one to no well ends under 0.05 eV below its top. band's_warnings are the program's own codes. estimated_change_at_a_relaxed_volume_eV comes from the pressures and the bulk modulus, and isn't included in any value.", "lab_check": "This sort of host hasn't been checked. In metallic glasses, changes between guests in the main method's mean activation over the host's own atom missed those in measured activation energies of diffusion by 105% of their size.", "known_errors": "Sites differ, and one guest's barriers in one host scatter by a median 60% of their mean. A missed path leaves a barrier too high. Twice as many bowed paths from another seed moved 48 barriers by a mean of 0.000 eV (0.0% of their mean size). Going from the one k-point to the mesh moved 1309 barriers of voids and vacancies by a mean of 0.05 eV (5% of their mean size), and a 3×3×3 mesh then moved 16 voids' barriers by a mean of 0.02 eV (1% of their mean size). VASP's r²SCAN, on the same structures, differed from 23 barriers by a mean of 0.005 eV (0.5% of their mean size). The test of a top's order left 13 voids' barriers unchanged, 12 of them in metallic glasses. Three more, in trial cells of nitrides, gave no comparison, as the repeat found a lower start. No larger cell was tried.", "the_host": {"cells": "3 periodic cells with no surface, chosen from four or five for a low energy and no strong Bragg peak, though so small a cell can be partly ordered or demixed. Learned potentials quenched them from the melt (NEP89, under 1 GPa, at about 200 and 600 K/ps; PET-MAD-S 1.6 at about 1000 K/ps), with springs to keep hot anions from pairing. The learned PET-MAD-S 1.6 annealed each briefly and kept whichever of 550 or more local disturbances, swaps of unlike atoms among them, lowered it, and r²SCAN relaxed it to about zero stress. Such a glass can still settle further, and a deposited film can be more porous, less pure or crystalline.", "atoms_in_a_cell": {"N": 20, "W": 80}, "in_r²SCAN_without_spin": {"density_g_cm3": 17.42, "one_cell's_rough_bulk_modulus_GPa": 300, "states_at_the_Fermi_level_per_eV_and_atom": 0.53, "mean_Bader_charges_e": {"N": -1.56, "W": 0.39}}}, "over_the_hops": {"on_W_sites": {"substitution_energy_eV": {"count": 4, "mean": {"r²SCAN": -0.45, "PBEsol": -0.71, "RPBE": -0.35}, "r²SCAN's_range": [-1.0, 0.27], "r²SCAN's_standard_error": 0.27, "methods'_agreement_beyond_0.05_eV": {"on_each_member's_sign": {"agree": 4, "disagree": 0}, "on_each_pair's_order": {"agree": 5, "disagree": 0, "too_close_to_tell": 1}}}, "binding_to_the_vacancy_eV": {"count": 3, "mean": {"r²SCAN": 0.34, "PBEsol": 0.22, "RPBE": 0.32}, "r²SCAN's_range": [0.14, 0.61], "r²SCAN's_standard_error": 0.14, "methods'_agreement_beyond_0.05_eV": {"on_each_member's_sign": {"agree": 3, "disagree": 0}, "on_each_pair's_order": {"agree": 3, "disagree": 0}}}, "barrier_eV": {"count": 3, "mean": {"r²SCAN": 0.53, "PBEsol": 0.45, "RPBE": 0.45}, "r²SCAN's_range": [0.33, 0.72], "r²SCAN's_standard_error": 0.11, "methods'_agreement_beyond_0.05_eV": {"on_each_member's_sign": {"agree": 3, "disagree": 0}, "on_each_pair's_order": {"agree": 3, "disagree": 0}}}, "activation_over_the_host's_own_atom_eV": {"count": 3, "mean": {"r²SCAN": -0.68, "PBEsol": -0.5, "RPBE": -0.67}, "r²SCAN's_range": [-1.44, 0.19], "r²SCAN's_standard_error": 0.47, "methods'_agreement_beyond_0.05_eV": {"on_each_member's_sign": {"agree": 3, "disagree": 0}, "on_each_pair's_order": {"agree": 3, "disagree": 0}}}}}, "hops": [{"hop": 1, "cell": 1, "between_sites_of": "W", "barrier_eV": {"r²SCAN": 0.33, "PBEsol": 0.33, "RPBE": 0.3}, "end_over_start_eV": {"r²SCAN": 0.08, "PBEsol": -0.02, "RPBE": 0.09}, "substitution_energy_eV": {"r²SCAN": -0.53, "PBEsol": -0.8, "RPBE": -0.38}, "binding_to_the_vacancy_eV": {"r²SCAN": 0.28, "PBEsol": 0.17, "RPBE": 0.3}, "activation_over_the_host's_own_atom_eV": {"r²SCAN": -1.44, "PBEsol": -1.2, "RPBE": -1.39}, "barrier_of_the_host's_own_atom_eV": {"r²SCAN": 1.49, "PBEsol": 1.36, "RPBE": 1.4}, "vacancy's_formation_energy_with_no_guest_eV": {"r²SCAN": 2.78, "PBEsol": 2.84, "RPBE": 2.61}, "log10_of_the_hop's_rate_per_s": {"100 °C": {"r²SCAN": 8.4, "PBEsol": 8.4, "RPBE": 8.9, "spread": 0.5}, "400 °C": {"r²SCAN": 10.7, "PBEsol": 10.7, "RPBE": 10.9, "spread": 0.2}}, "in_r²SCAN": {"with_no_vacancy": {"distance_from_the_site_Å": 0.1, "neighbours": {"W": {"count": 10, "shortest_Å": 2.52, "mean_Å": 2.69}}, "charge_e": -1.0, "volume_Å³": 15.0, "moment_μB": 0.0}, "at_the_start": {"neighbours": {"W": {"count": 8, "shortest_Å": 2.45, "mean_Å": 2.62}}, "charge_e": -0.98, "volume_Å³": 16.2, "moment_μB": 0.0, "atoms_near": "W -0.79 1.94 -1.28; W 1.09 2.09 0.90; W -1.21 -1.95 1.07; W -2.25 -0.67 -0.99; W 0.74 -0.34 2.43; W 2.62 -0.32 0.27; W 1.61 0.98 -1.90; W -0.43 -0.65 -2.91; W 2.03 -2.05 -1.85; W -0.58 -3.07 -1.55; N 1.53 1.54 2.81"}, "at_the_top": {"neighbours": {"W": {"count": 5, "shortest_Å": 2.43, "mean_Å": 2.46}}, "charge_e": -0.85, "volume_Å³": 16.2, "moment_μB": 0.0, "atoms_near": "W -0.17 1.60 -1.82; W 1.32 -0.64 1.96; W -1.66 -0.99 -1.51; W -0.64 -2.31 0.57; W 1.74 1.75 0.37; W -3.01 -0.70 0.83; W 3.19 -0.63 -0.24; W -0.63 3.16 0.56; W -2.93 1.47 -0.68; W 2.22 0.67 -2.41; N 2.13 1.24 2.31; W 0.16 1.71 2.91; W -1.55 -0.80 2.94; W 0.18 -0.95 -3.39"}, "moving_most_across_the_top": "the guest", "at_the_end": {"neighbours": {"W": {"count": 11, "shortest_Å": 2.53, "mean_Å": 2.74}}, "charge_e": -1.13, "volume_Å³": 16.0, "moment_μB": 0.0}, "jump_Å": 1.96, "neighbours_left_behind": 3, "other_atoms_that_moved_over_1_Å": ["N 1.3"], "band": [[0.0, 0.0], [0.8, 0.39], [1.4, 0.19], [1.8, 0.15], [1.9, 0.22], [1.9, 0.3], [2.0, 0.16]], "band's_warnings": ["neb_end_point"], "moved_with_spin": false, "rise_in_the_cell's_pressure_from_start_to_top_GPa": 0.17, "estimated_change_at_a_relaxed_volume_eV": {"barrier": 0.01}}}, {"hop": 2, "cell": 1, "between_sites_of": "W", "barrier_eV": {"r²SCAN": 0.54, "PBEsol": 0.47, "RPBE": 0.44}, "substitution_energy_eV": {"r²SCAN": 0.27, "PBEsol": 0.16, "RPBE": 0.26}, "binding_to_the_vacancy_eV": {"r²SCAN": 0.61, "PBEsol": 0.43, "RPBE": 0.55}, "activation_over_the_host's_own_atom_eV": {"r²SCAN": -0.78, "PBEsol": -0.49, "RPBE": -0.74}, "barrier_of_the_host's_own_atom_eV": {"r²SCAN": 0.72, "PBEsol": 0.54, "RPBE": 0.64}, "vacancy's_formation_energy_with_no_guest_eV": {"r²SCAN": 2.78, "PBEsol": 2.98, "RPBE": 2.64}, "log10_of_the_hop's_rate_per_s": {"100 °C": {"r²SCAN": 5.5, "PBEsol": 6.5, "RPBE": 6.9, "spread": 1.4}, "400 °C": {"r²SCAN": 9.1, "PBEsol": 9.6, "RPBE": 9.8, "spread": 0.7}}, "in_r²SCAN": {"with_no_vacancy": {"distance_from_the_site_Å": 0.8, "neighbours": {"W": {"count": 8, "shortest_Å": 2.36, "mean_Å": 2.65}}, "charge_e": -0.95, "volume_Å³": 16.2, "moment_μB": 0.0}, "at_the_start": {"neighbours": {"W": {"count": 7, "shortest_Å": 2.35, "mean_Å": 2.58}}, "charge_e": -0.93, "volume_Å³": 16.7, "moment_μB": 0.0, "atoms_near": "W 0.07 0.02 2.35; W 0.25 1.85 -1.55; W -1.80 1.52 0.70; W -1.77 -0.19 -1.81; W 1.36 1.98 0.94; W -0.96 -2.44 -0.38; N 1.12 -2.44 -0.82; N 1.88 0.72 -2.00; N -2.05 0.13 2.23; W 1.10 -2.51 1.36; N -3.10 -0.07 -0.24"}, "at_the_top": {"neighbours": {"W": {"count": 5, "shortest_Å": 2.35, "mean_Å": 2.63}}, "charge_e": -0.74, "volume_Å³": 18.3, "moment_μB": 0.0, "atoms_near": "W -1.25 0.05 1.98; W 0.14 2.36 0.43; W 0.04 -2.44 0.85; N 0.69 0.77 -2.50; N -0.12 -2.51 -1.29; W -0.92 1.81 -2.01; W -2.10 -1.97 -0.59; W -2.86 1.35 0.07; W 1.98 -2.36 -1.17; W 1.15 -0.90 2.97; W 2.46 0.00 -2.56"}, "moving_most_across_the_top": "the guest", "jump_Å": 3.38, "neighbours_left_behind": 5, "other_atoms_that_moved_over_1_Å": [], "band": [[0.0, 0.0], [0.2, 0.13], [0.3, 0.06], [0.4, 0.09], [1.3, 0.57], [2.0, -0.05], [2.8, -0.73], [3.2, -1.16], [3.3, -1.12], [3.4, -0.95], [3.4, -0.97]], "band's_warnings": ["neb_end_point"], "other_bands'_tops_eV": ["0.57"], "moved_with_spin": false, "rise_in_the_cell's_pressure_from_start_to_top_GPa": 0.0, "estimated_change_at_a_relaxed_volume_eV": {"barrier": 0.0}}}, {"hop": 3, "cell": 2, "between_sites_of": "W", "barrier_eV": {"r²SCAN": 0.72, "PBEsol": 0.53, "RPBE": 0.61}, "end_over_start_eV": {"r²SCAN": 0.32, "PBEsol": 0.19, "RPBE": 0.32}, "substitution_energy_eV": {"r²SCAN": -0.54, "PBEsol": -0.73, "RPBE": -0.38}, "binding_to_the_vacancy_eV": {"r²SCAN": 0.14, "PBEsol": 0.06, "RPBE": 0.11}, "activation_over_the_host's_own_atom_eV": {"r²SCAN": 0.19, "PBEsol": 0.17, "RPBE": 0.14}, "barrier_of_the_host's_own_atom_eV": {"r²SCAN": 0.39, "PBEsol": 0.3, "RPBE": 0.37}, "vacancy's_formation_energy_with_no_guest_eV": {"r²SCAN": 1.91, "PBEsol": 2.06, "RPBE": 1.84}, "log10_of_the_hop's_rate_per_s": {"100 °C": {"r²SCAN": 3.1, "PBEsol": 5.7, "RPBE": 4.6, "spread": 2.6}, "400 °C": {"r²SCAN": 7.7, "PBEsol": 9.2, "RPBE": 8.6, "spread": 1.5}}, "in_r²SCAN": {"with_no_vacancy": {"distance_from_the_site_Å": 0.4, "neighbours": {"W": {"count": 8, "shortest_Å": 2.42, "mean_Å": 2.63}}, "charge_e": -1.0, "volume_Å³": 15.7, "moment_μB": 0.0}, "at_the_start": {"neighbours": {"W": {"count": 7, "shortest_Å": 2.43, "mean_Å": 2.65}}, "charge_e": -0.96, "volume_Å³": 18.0, "moment_μB": 0.0, "atoms_near": "W -0.35 -1.67 -1.73; W 0.70 -0.54 2.32; W 1.11 2.13 0.60; W -1.63 -1.92 0.80; W 1.25 -2.38 0.45; W 2.84 -0.06 0.18; W 1.55 1.46 -2.00; N 2.54 -1.75 -0.98; W -2.98 -0.64 -1.12; W -1.12 2.80 -1.22; W -1.27 0.96 -2.99"}, "at_the_top": {"neighbours": {"W": {"count": 7, "shortest_Å": 2.53, "mean_Å": 2.75}}, "charge_e": -0.86, "volume_Å³": 17.7, "moment_μB": 0.0}, "moving_most_across_the_top": "the guest", "at_the_end": {"neighbours": {"W": {"count": 7, "shortest_Å": 2.53, "mean_Å": 2.64}}, "charge_e": -0.99, "volume_Å³": 17.4, "moment_μB": 0.0}, "jump_Å": 1.93, "neighbours_left_behind": 5, "other_atoms_that_moved_over_1_Å": [], "band": [[0.0, 0.0], [0.4, 0.05], [0.6, 0.07], [0.8, 0.31], [1.2, 0.68], [1.8, 0.38], [1.9, 0.28]], "moved_with_spin": false, "rise_in_the_cell's_pressure_from_start_to_top_GPa": -0.84, "estimated_change_at_a_relaxed_volume_eV": {"barrier": -0.06}}}, {"hop": 4, "cell": 3, "between_sites_of": "W", "no_barrier": "The guest hardly rests at its start, as its path rises by under 0.05 eV, on the band or in the single points.", "no_binding": "The pair falls from its start with hardly any barrier, so that is no resting place.", "substitution_energy_eV": {"r²SCAN": -1.0, "PBEsol": -1.45, "RPBE": -0.89}, "barrier_of_the_host's_own_atom_eV": {"r²SCAN": 0.61, "PBEsol": 0.49, "RPBE": 0.56}, "vacancy's_formation_energy_with_no_guest_eV": {"r²SCAN": 2.11, "PBEsol": 2.2, "RPBE": 1.99}, "in_r²SCAN": {"with_no_vacancy": {"distance_from_the_site_Å": 0.7, "neighbours": {"W": {"count": 7, "shortest_Å": 2.4, "mean_Å": 2.68}}, "charge_e": -1.08, "volume_Å³": 17.9, "moment_μB": 0.0}, "at_the_start": {"neighbours": {"W": {"count": 5, "shortest_Å": 2.48, "mean_Å": 2.66}}, "charge_e": -0.93, "volume_Å³": 20.8, "moment_μB": 0.0, "atoms_near": "W -1.54 -0.16 1.95; W 0.45 -0.73 -2.42; W 1.80 1.73 -0.98; W 1.02 1.85 1.74; W 0.48 -2.57 1.13; N 2.30 -1.49 1.02; W 3.13 0.41 1.08; W 3.08 -1.13 -1.04; W -1.58 2.74 1.38; N 0.42 3.22 -1.20; W -1.90 -1.93 -2.15; W -2.83 -2.10 0.39"}}}], "run_times": ["r²SCAN relaxations and elastic bands in our DFT code, for a hop into a vacancy, 3 runs (99 atoms): 30 to 52 s each on one H200.", "searches for lower electronic states, and single points in r²SCAN, PBEsol and RPBE, in our DFT code, 7 runs (99 to 100 atoms): 28 to 94 s each on one H200.", "a search for paths on the learned potential PET-MAD-S 1.6, 4 runs (99 atoms): 337 to 617 s each on 4 vCPUs (AMD EPYC).", "r²SCAN relaxations and elastic bands in our DFT code, for a hop into a vacancy, 5 runs (99 atoms): 27 to 78 s each on one H100.", "searches for lower electronic states, and single points in r²SCAN, PBEsol and RPBE, in our DFT code, 8 runs (99 to 100 atoms): 30 to 98 s each on one H100.", "r²SCAN relaxations in our DFT code, of a guest on the host's site, 4 runs (100 atoms): 117 to 269 s each on 8 vCPUs (AMD EPYC, AMD EPYC 9755, Intel Xeon).", "r²SCAN relaxation of an element's crystal in our DFT code, 2 runs (1 to 4 atoms): 9 to 27 s each on 8 vCPUs (AMD EPYC).", "PBEsol relaxation of an element's crystal in our DFT code, 2 runs (1 to 4 atoms): 7 to 21 s each on 8 vCPUs (AMD EPYC).", "RPBE relaxation of an element's crystal in our DFT code, 2 runs (1 to 4 atoms): 8 to 36 s each on 8 vCPUs (AMD EPYC)."]}